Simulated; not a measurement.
{"formula": "MgSiAs2", "space_group": "I-42d", "property": "thermal expansion", "method": {"name": "the quasi-harmonic approximation to first order (Grüneisen's relation), by finite displacements in r²SCAN", "program": "The DFT code for the forces and stresses, with our own scripts for the phonons and their sums", "known_error": "In our test of r²SCAN on 31 insulators without moments, mostly simple and all bonded in three dimensions, the mean coefficient near 300 K was typically 9% from the measured one, and nine in ten were within 20%, while the seven whose axes were compared, all uniaxial, were typically 1 × 10⁻⁶/K off along an axis and 4 at worst, which a crystal that expands more may exceed."}, "notes": ["The phonons are frozen waves at 3 special wavevectors, in supercells of up to 32 atoms, with the crystal pulled and pushed by up to 0.8%.", "The modes and the stiffness are kept as at 0 K, so above 300 K a real crystal's coefficient usually rises further than these do.", "The full quasi-harmonic approximation, which lets the crystal soften as it swells and here, as a simplification, takes each frequency as a straight line in the strain, tends to overshoot in insulators.", "The listed modes are at the volume of 0 K, and their Grüneisen parameters are for pressure from all sides. A single mode's is less sure than a group's, above all at a low frequency.", "Left out are defects, melting and other changes of phase, and any anharmonicity beyond the modes' shift with strain.", "A mean coefficient is over the directions, and at one temperature unless a range is named. The bulk moduli are Reuss's bound. Those at 0 and 300 K are the static lattice's at those temperatures' volumes, so they have only the softening that comes from swelling. The modes are grouped by frequency, and their Grüneisen parameters are weighted by heat capacity. Those, the thermal pressures and any compliances are at the volume of 0 K with zero-point motion, and the mean coefficient is the thermal pressure over three times the modulus there.", "Wavevectors q are in the reciprocal axes of the conventional cell.", "The remaining notes are on the crystal's structure and ground state.", "The gap in r²SCAN is typically 20 to 30% too narrow, by our tests."], "structure": {"cell": {"a": 5.916, "c": 10.691}, "sites": [["Mg", "4a", 0, 0, 0], ["Si", "4b", 0, 0, 0.5], ["As", "8d", 0.2867, 0.25, 0.125]], "relaxed_in": "r²SCAN", "starting_structure": "a calculated one from the Materials Project"}, "values": {"mean_linear_expansion_at_300_K_1e-6_per_K": 5.0, "expansion_by_axis_at_300_K_1e-6_per_K": {"a": 8.9, "b": 8.9, "c": -2.8}, "thermal_pressure_by_axis_at_300_K_MPa_per_K": {"a": 1.2, "b": 1.2, "c": 0.73}, "compliances_at_0_K_per_TPa": {"S11 + S12": 13.4, "S13": -9.41, "S33": 26.5}, "mean_linear_expansion_by_temperature_1e-6_per_K": {"100 K": 0.9, "200 K": 3.8, "300 K": 5.0, "400 K": 5.5, "500 K": 5.7, "700 K": 5.9, "1000 K": 6.1, "1300 K": 6.1}, "mean_linear_expansion_from_300_to_1000_K_1e-6_per_K": 5.8, "fully_quasi_harmonic_expansion_at_300_K_1e-6_per_K": 5.1, "mean_gruneisen_parameter_at_300_K": 0.61, "mean_frequency_by_third_of_the_modes_cm-1": {"lowest": 94, "middle": 226, "highest": 363}, "gruneisen_parameter_by_third_of_the_modes": {"lowest": -0.4, "middle": 1.1, "highest": 1.3}, "part_of_mean_expansion_by_third_of_the_modes_1e-6_per_K": {"lowest": -1.3, "middle": 3.1, "highest": 3.1}, "thermal_pressure_at_300_K_MPa_per_K": 0.95, "zero_point_swelling_percent_of_volume": 0.47, "volume_at_300_K_Å3_per_atom": 23.55, "density_at_300_K_g_per_cm3": 3.57, "static_bulk_modulus_GPa": 65, "bulk_modulus_at_0_K_GPa": 64, "bulk_modulus_at_300_K_GPa": 63, "heat_capacity_at_constant_pressure_at_300_K_J_per_K_mol_atoms": 22.2, "specific_heat_at_300_K_J_per_g_K": 0.44, "calculated_wavevectors": [{"at": "q = (1/4, 0, 1/4)", "percent_of_zone": 25.0, "modes_as_cm-1_and_gruneisen_parameter": [[41, -0.6], [50, -0.5], [84, -0.2], [87, 0.1], [94, -0.7], [116, -0.4], [129, -0.1], [134, 0.0], [143, -0.1], [162, 0.8], [191, 1.09], [212, 1.25], [257, 1.3], [267, 1.37], [283, 1.68], [284, 1.55], [292, 1.55], [299, 1.49], [362, 1.32], [372, 1.42], [378, 1.13], [383, 1.23], [394, 1.13], [411, 1.06]]}, {"at": "q = (1/4, 0, 3/4)", "percent_of_zone": 25.0, "modes_as_cm-1_and_gruneisen_parameter": [[60, -0.9], [78, -0.9], [79, -0.9], [91, -0.8], [103, -0.2], [108, -0.4], [117, -0.2], [123, 0.1], [132, 0.6], [162, 0.7], [195, 1.15], [205, 1.22], [261, 1.34], [265, 1.37], [281, 1.67], [284, 1.6], [294, 1.57], [299, 1.54], [367, 1.35], [369, 1.44], [379, 1.11], [385, 1.19], [408, 1.07], [417, 1.01]]}, {"at": "q = (1/2, 1/4, 1/4)", "percent_of_zone": 50.0, "modes_as_cm-1_and_gruneisen_parameter": [[64, -1.6], [72, -1.1], [81, -0.7], [90, -0.2], [97, 0.0], [106, -0.1], [112, 0.1], [131, 0.1], [158, 0.8], [173, 0.71], [191, 0.91], [205, 0.98], [261, 1.3], [262, 1.32], [283, 1.64], [287, 1.59], [291, 1.56], [298, 1.49], [366, 1.31], [373, 1.32], [378, 1.2], [391, 1.18], [394, 1.2], [406, 1.08]]}]}, "ground_state": {"method": "r²SCAN", "program": "dft", "energy_above_hull_meV_per_atom": 0, "magnetic_order": "none"}, "notes_on_the_results": {"notes": ["As a check, another set that samples the zone more coarsely (3 special wavevectors, in supercells of up to 32 atoms) gives a mean coefficient of 4.9 × 10⁻⁶/K and a mean Grüneisen parameter of 0.60. Along an axis the two sets' coefficients differ by up to 0.7 × 10⁻⁶/K. Both sets were chosen by the learned potentials PET-MAD and PET-OMat, which give 5.4 and 9.3 × 10⁻⁶/K for the mean coefficient, on structures that the potentials relaxed and DFT didn't.", "In the coarser set of wavevectors, the Grüneisen parameters of the groups of modes differ by up to 0.05, and their mean frequencies by up to 1%.", "Modes with a negative Grüneisen parameter, which stiffen as the crystal swells, take 1.4 × 10⁻⁶/K from the mean coefficient, which is 21% of what the rest adds. In the coarser set that share is 24%. They lie at 76 cm⁻¹ on average, with 75% of their kinetic energy on As.", "In DFT the crystal has no imaginary mode at the wavevectors that were calculated for these numbers, near the volume that zero-point motion gives it. It is stable throughout the zone in the learned potentials PET-MAD and PET-OMat, on structures that the potentials relaxed and DFT didn't.", "A separate calculation of its harmonic spectrum, by frozen waves, found no imaginary mode at its own wavevectors."]}, "run_times": {"this_property": ["The learned potential PET-OMAD, relaxation, and quasi-harmonic phonons in supercells (8-atom unit cell): 89 s on 4 vCPUs (Intel Xeon).", "The learned potential PET-MAD, relaxation, and quasi-harmonic phonons in supercells (8-atom unit cell): 2.0 min on 4 vCPUs (Intel Xeon).", "The learned potential PET-OMat, relaxation, and quasi-harmonic phonons in supercells (8-atom unit cell): 89 s on 4 vCPUs (Intel Xeon).", "r²SCAN single point, 12 runs (8 atoms, 147 k-points): 6 to 14 s each on 4 vCPUs, summing to 2.0 min.", "r²SCAN single point, 292 runs (32 atoms): from 26 s (32 k-points) to 96 s (40 k-points) on 16 vCPUs, summing to 3.3 h.", "Together these used 53 vCPU-hours."]}}